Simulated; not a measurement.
{"formula": "Zr2I3Cl3", "space_group": "Amm2", "property": "refractive index and optical absorption", "method": {"name": "r²SCAN+rVV10 by independent particles, moved to HSE06's gap, without excitons, local fields, phonons or spin–orbit coupling", "program": "dft", "known_error": "In our tests on 54 crystals with direct gaps over 1.2 eV, it missed the refractive index measured below the gap by 3% on average, while Abbe numbers were about a quarter too high, and absorption near the edge was often only half the measured."}, "notes": ["Local fields would lower the index and the absorption most for light polarised perpendicular to its chains. If p, d or f levels of I form a band edge, spin–orbit coupling mixes them, which can brighten a weak or forbidden transition, though not one that parity forbids, and can shrink the spread between polarisations.", "Coordinates of k are in the reciprocal axes of the conventional cell."], "caution": "Some of these results are doubtful; see the notes after them.", "values": {"refractive_index_at_long_wavelengths": 2.85, "electronic_permittivity": 9.22, "refractive_index_at_589_nm": 1.66, "refractive_index_at_589_nm_by_polarisation": {"along a": 0.59, "along b": 2.22, "along c": 2.16}, "birefringence_at_long_wavelengths": 2.239, "birefringence_at_589_nm": 1.625, "abbe_number": null, "onset_of_direct_absorption_at_1_per_μm_eV": 0.92, "onset_above_band_gap_eV": 0.11, "onset_of_direct_absorption_at_10_per_μm_eV": 1.02, "direct_absorption_at_589_nm_per_μm": 14, "efficiency_of_an_ideal_solar_cell_0.5_μm_thick_by_direct_absorption_percent": 24.9}, "structure": {"cell": {"a": 6.266, "b": 12.108, "c": 7.12}, "sites": [["Zr", "4c", 0.2586, 0, 0], ["I", "2a", 0, 0, 0.3406], ["I", "4e", 0.5, 0.1814, 0.1481], ["Cl", "2b", 0.5, 0, 0.7101], ["Cl", "4d", 0, 0.139, 0.8456]], "relaxed_in": "r²SCAN+rVV10", "starting_structure": "a calculated one from the Open Quantum Materials Database"}, "ground_state": {"method": "r²SCAN+rVV10", "program": "dft", "energy_above_hull_meV_per_atom": 22, "magnetic_order": "none"}, "notes_on_the_results": {"notes": ["Every transition is moved up by 0.40 eV, which makes the least direct gap 0.92 eV, as in HSE06. The band gap in HSE06 is 0.81 eV, and without phonons nothing is absorbed between the two.", "The transition across r²SCAN+rVV10's least direct gap, at a point near k = (0.5, 1, 0.24), is forbidden or nearly so: its Kane energy 2|p|²/m is under 0.01 eV. The first transition at that point whose mean Kane energy is 1 eV or more lies 0.26 eV higher.", "Some polarisation reaches 1 per μm at 0.92 eV, and at 1.22 eV all of them do, a spread of 0.30 eV. By axis, it is first reached at 0.92 eV along a, 0.95 eV along b and 1.22 eV along c.", "Up to 8 eV, the mean ε₂, smoothed by 0.1 eV, has peaks of 19 at 1.1 eV, 3.4 at 4.7 eV and 5.5 at 7.1 eV.", "Light of 589 nm lies above the direct gap, so the index there is the real part of a complex one, which we haven't tested and which can change fast with the wavelength. The mean index rises by 0.0305 from 656 to 486 nm, for an Abbe number of 21.5, which doesn't count, since the crystal absorbs at or near those wavelengths.", "The mean indices, the absorption, its onsets and the efficiency are from n and k averaged over the three principal polarisations, whose permittivities are the eigenvalues of the complex tensor. The electronic permittivity is the mean of those eigenvalues in the static limit, and so needn't be the mean index squared. At 589 nm the three polarisations have indices of 0.59, 2.16 and 2.22, and coefficients 4πk/λ of 43, 0.27 and 0.37 per μm. Where the polarisations differ much, a real film or powder can be far from their mean, depending on its grains' size and orientation. For the first polarisation, ε₁ is negative, and a flat face would reflect 64% of the light, so the coefficient says how fast light dies away inside the crystal, and not how much of a beam is absorbed. Strong transitions at lower photon energies push at least one polarisation's ε₁ near or below zero there. Local fields and those transitions' lifetimes would move and weaken that resonance, so the values at this wavelength are only rough.", "Sunlight (AM1.5G) offers 54.1 mA/cm² above the band gap of 0.81 eV, of which a film 500 nm thick on a mirror, with no reflection at its front, absorbs 51.9 by direct transitions. With only the radiative loss of a perfect absorber with that gap, a film's efficiency would be 24.9%.", "The onsets share the error of HSE06's gap. In our tests on 27 semiconductors to which it gave under 1 eV, HSE06 missed the measured gap by 0.2 eV on average.", "The remaining notes are on the crystal's structure and ground state.", "In r²SCAN+rVV10, a gap as narrow as this crystal's is often half the real one, or less."]}, "run_times": {"this_property": ["HSE06 single point with band energies, 7 runs (8 atoms, 64 k-points): from 22 s (bands at 10 k-points) to 54 s (bands at 4 k-points) on 16 vCPUs, summing to 4.0 min.", "r²SCAN+rVV10 single point with independent-particle optics (8 atoms, 120 k-points, 60-point k-mesh for the optics, 105 bands, k·p interpolation between the k-points): 43 s on 4 vCPUs (AMD EPYC).", "r²SCAN+rVV10 single point with independent-particle optics (8 atoms, 120 k-points, 1 k-point for the optics, 24 empty bands): 35 s on 4 vCPUs (AMD EPYC).", "Together these used 69 vCPU-minutes."]}}